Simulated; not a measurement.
{"what": "the F 1s, Si 2p and O 1s XPS lines at a defect", "defect": "a dangling bond on Si, backed by three O", "passivant": "F", "place": "4.3 Å into the amorphous SiO₂ from interface 2, Si(110) under SiO₂", "stack": "SiO₂ on Si(110)", "series": ["XPS lines: one dangling bond's passivants (at H127, a dangling bond on Si, backed by three O) in a stack of SiO₂ on Si(110), by the passivant", "XPS lines: F on the dangling bonds in a stack of SiO₂ on Si(110)"], "model": "The clean cell has 231 atoms and is 10.9 × 11.5 Å in the plane. It repeats 19 Å of Si and 12 Å of amorphous SiO₂, with no vacuum. In the plane the Si has r²SCAN's lattice constant (a = 5.444 Å). The film is one small, fully bonded network of about 2.3 g/cm³, which stands in for the glass. The channel's atoms with one, two and three bonds to O number 10, 1 and 0 at interface 1, and 10, 0 and 0 at interface 2. The cell is one of 48 networks that were annealed by switching bonds under a model of springs, with six H atoms on chosen sorts of site. The learned potential PET-MAD relaxed the lowest, and r²SCAN chose among eight for a low energy, a clean gap, a small field in the channel and a usual density. The cell was aged until 47 anneals and pushes with PET-MAD proposed nothing that r²SCAN put 0.01 eV lower. r²SCAN then relaxed its atoms and its period. A real interface has many local structures, and this is only one.", "method": "XPS binding energies by ΔSCF in VASP 6.6.1, with plane waves to 420 eV and PAW potentials, in the screened hybrid HSE06, the meta-GGA r²SCAN and the GGA PBEsol, each self-consistent. A binding energy is the total energy with one core electron taken from one atom, less the ground state's, with the atoms held. The valence electrons relax about the hole. The hole is spherical and has no spin, and the other core electrons are frozen, so there are no multiplets, spin–orbit splittings, satellites or widths. The structures were relaxed beforehand in our DFT code's HSE06. The runs have the one k-point (¼, ¼, ¼). The electron leaves the cell, and the hole's periodic images are removed by this study's own solution of Komsa and Pasquarello's model, with the layers' calculated optical permittivities. That leaves a lone hole at its nearest interface, with the thick layer on each side going on for ever, and with any layer of under 8.5 Å between them as it is. No layer has free carriers. The defect has the lowest form that a search found near its site, from starts that were built by rule or proposed by learned potentials. It's named as it was built, and its bonds show what it became. Only a few of the added and near atoms have a hole. Most near ones were picked for a bond to an added atom or for the largest change of their potential in our DFT code, so they aren't typical. Each charge has the spin that a search for lower electronic states found in our DFT code, and keeps it with the hole. Of the charges that stayed at the defect, those given are up to three that HSE06 has lowest as the Fermi level crosses the gap of Si, with the one at its top, and the neutral one of a bare O vacancy. None under −4 was tried, and those over +4 only for some impurities and added protons. The defect's own images are removed by that model too, with static permittivities, and its cell is lined up with the clean stack at the far atoms. The PAW files are F, H, O and Si_GW. VASP's warning from BRMIX comes once, as a charged cell's run starts from neutral atoms' densities, and is harmless there. Where mixing didn't settle, a run went on by direct minimisation, and any error from FEXCP is that first try's.", "known_errors": "Against measurements, this study's HSE06 values (r²SCAN's at metals) were off on average by 0.32 eV (28.4%) in 55 shifts of atoms at interfaces or defects (with the right sign in 50 of the 51 of 0.3 eV or more), 0.33 eV (12.1%) in 16 shifts between layers (with the right sign in 16 of the 16 of 0.3 eV or more) and 0.42 eV (42% of a typical shift of 1 eV) in 38 lines counted from another element's or from a metal's Fermi level. Our marks are 25% with nine right signs in ten for each of the first two groups, and 0.5 eV for the third. By those, the first misses. Without GeO₂'s values, whose miss led us to change Ge's PAW file, the first group was 0.29 eV (26.6%) off, and the first misses. 49 more measured values have no calculated one. A measured peak's assignment to a bonding is itself often inferred, and some were measured on another shell, as Ga's and Ge's 3d. Of the shifts in the first two groups, Si's 36 were 0.20 eV (10.8%) off; O's 12 were 0.50 eV (32.1%) off. As a test of the frozen core, HSE06's shifts between gas molecules were set against all-electron ΔSCF in PySCF: F 1s was, on average over 9 shifts, 0.05 eV (3%) off, mostly too large; Si 2p was, on average over 5 shifts, 0.26 eV (12%) too large; O 1s was, on average over 15 shifts, 0.02 eV (1%) off. In r²SCAN, a cell of twice the area moved six shifts in three clean stacks by up to 0.04 eV (4% of a shift of 1 eV), and a 4 × 4 mesh of k-points by up to 0.01. A shift between two layers includes this model's interface dipole. Its error can only be judged from the band offsets, which have the functional's own error too. In our DFT code's HSE06 its barrier for holes from Si into amorphous SiO₂, as a mean over its interfaces, is 0.91 eV (20%) under the median of 4 laboratories' measurements. Over this study's defects the size checks average 0.02, 0.03 and 0.07 eV at charges 0, ±1 and ±2 (about 9, 3 and 6% of the initial-state changes), though far-reaching forms have none. At ±3 and ±4, where few have one, the correction for the defect's images averages 0.4 eV (25%). No higher charge has one, so those are the least sure. ", "conventions": "A shift is positive where the binding energy is higher, and counts from a layer's mean line in the clean stack: Si 2p from that of the Si and O 1s from that of the amorphous SiO₂. A mean line is that of the layer's regular inner atoms, with their mean initial state and the mean screening of up to three of them. A shift's initial-state part is that of the core's Kohn–Sham level in the ground state, and its final-state part is the rest, which comes from how the hole is screened. Each binding energy is calculated as a difference from the same line in a gas, and put on an absolute scale by the measured F 1s at 694.23 eV in HF (as given in Huang, J. Chem. Theory Comput., 20, 7990, 2024), Si 2p at 107.3 eV in SiH₄ (as given in Ozaki, arXiv:1607.05544, 2016) and O 1s at 539.9 eV in H₂O (as given in Huang, J. Chem. Theory Comput., 20, 7990, 2024). A shift uses no measured value. The valence edge of Si is its bulk's, at the layer's middle in the clean stack, in each functional's own bands, and a crystal's includes spin–orbit coupling. Its distance from this cell's last filled level is our DFT code's, with r²SCAN's for PBEsol. A measurement from the Fermi level is higher by that level's height over the edge. An IAO charge is an atom's charge in our DFT code's intrinsic atomic orbitals, in HSE06, without the hole. Atoms keep their numbers in the clean stack. A depth counts from the plane that divides two layers, which an interface's own atoms can lie on either side of. Both interfaces are Si(110) under SiO₂. Added atoms follow the last. A change is an atom's binding energy with the defect, less its own in the clean stack. Places in Å count from the defect's centre, with z across the layers.", "mean_lines_of_the_clean_stack": [{"line": "Si 2p", "layer": "Si", "inner_atoms": 72, "of_which_a_hole_counts_in_the_mean": 1, "shift_eV": "the zero", "Si 2p binding energy from the valence edge of Si, eV": {"HSE06": 99.14, "r²SCAN": 99.28, "PBEsol": 99.59}, "standard_deviation_of_their_initial_state_shifts_in_PBEsol_eV": 0.04, "slope_of_the_layer's_initial_state_shifts_along_z_in_PBEsol_eV_per_nm": 0.02, "part of the line that is screening by the other layers, in the continuum model, eV": 0.02}, {"line": "Si 2p", "layer": "amorphous SiO₂", "inner_atoms": 17, "of_which_a_hole_counts_in_the_mean": 3, "shift_eV": {"HSE06": 3.9, "r²SCAN": 4.02, "PBEsol": 3.65}, "Si 2p binding energy from the valence edge of Si, eV": {"HSE06": 103.04, "r²SCAN": 103.3, "PBEsol": 103.24}, "standard_deviation_of_their_initial_state_shifts_in_PBEsol_eV": 0.13, "slope_of_the_layer's_initial_state_shifts_along_z_in_PBEsol_eV_per_nm": 0.04, "part of the line that is screening by the other layers, in the continuum model, eV": -0.26}, {"line": "O 1s", "layer": "amorphous SiO₂", "inner_atoms": 34, "of_which_a_hole_counts_in_the_mean": 3, "shift_eV": "the zero", "O 1s binding energy from the valence edge of Si, eV": {"HSE06": 532.06, "r²SCAN": 532.38, "PBEsol": 532.55}, "standard_deviation_of_their_initial_state_shifts_in_PBEsol_eV": 0.11, "slope_of_the_layer's_initial_state_shifts_along_z_in_PBEsol_eV_per_nm": 0.04, "part of the line that is screening by the other layers, in the continuum model, eV": -0.22}], "the_same_atoms_in_the_clean_stack": [{"atom": "Si126", "place": "4.3 Å into the amorphous SiO₂ from interface 2", "bonds_angstrom": {"H127": 1.462, "O208": 1.598, "O172": 1.614, "O204": 1.63}, "iao_charge": 1.58, "Si 2p shift, eV": {"HSE06": 3.1, "r²SCAN": 3.22, "PBEsol": 2.89}, "parts_of_PBEsol's_shift_eV": {"initial_state": 0.63, "final_state": 2.26}}, {"atom": "O204", "place": "5.3 Å into the amorphous SiO₂ from interface 2", "bonds_angstrom": {"Si139": 1.613, "Si126": 1.63}, "bond_angles_degrees": [125], "iao_charge": -0.92, "O 1s shift, eV": {"HSE06": -0.18, "r²SCAN": -0.17, "PBEsol": -0.18}, "parts_of_PBEsol's_shift_eV": {"initial_state": -0.12, "final_state": -0.06}}], "with_the_defect": [{"charge": "0", "net_spin_moment_mu_B": 0, "Fermi levels at which our DFT code's HSE06 has it lowest of the charges that stayed at the defect, in eV over the valence edge of Si where that layer comes nearest, in a gap of 1.13 eV": [0.0, 1.13], "place": "4.6 Å into the amorphous SiO₂ from interface 2", "new_bonds_angstrom": {"Si126–F232": 1.57}, "atoms_with_a_hole": [{"atom": "F232", "which": "added", "place": "4.8 Å into the amorphous SiO₂ from interface 2", "bonds_angstrom": {"Si126": 1.569}, "iao_charge": -0.54, "F 1s binding energy from the valence edge of Si, eV": {"HSE06": 686.08, "r²SCAN": 686.44, "PBEsol": 686.53}}, {"atom": "Si126", "which": "bonded to the added F", "place": "4.3 Å into the amorphous SiO₂ from interface 2", "bonds_angstrom": {"F232": 1.569, "O208": 1.582, "O172": 1.598, "O204": 1.613}, "iao_charge": 1.92, "Si 2p shift, eV": {"HSE06": 4.02, "r²SCAN": 4.13, "PBEsol": 3.74}, "parts_of_PBEsol's_shift_eV": {"initial_state": 1.28, "final_state": 2.46}, "change_eV": {"HSE06": 0.92, "r²SCAN": 0.91, "PBEsol": 0.84}, "parts_of_PBEsol's_change_eV": {"initial_state": 0.64, "final_state": 0.2}}, {"atom": "O204", "which": "2.0 Å from the defect's centre", "place": "5.3 Å into the amorphous SiO₂ from interface 2", "bonds_angstrom": {"Si126": 1.613, "Si139": 1.618}, "bond_angles_degrees": [126], "iao_charge": -0.92, "O 1s shift, eV": {"HSE06": 0.13, "r²SCAN": 0.12, "PBEsol": 0.1}, "parts_of_PBEsol's_shift_eV": {"initial_state": 0.05, "final_state": 0.05}, "change_eV": {"HSE06": 0.31, "r²SCAN": 0.29, "PBEsol": 0.29}, "parts_of_PBEsol's_change_eV": {"initial_state": 0.17, "final_state": 0.12}}], "near_atoms_angstrom": {"Si126": [0.09, -0.73, 0.28], "F232": [-0.09, 0.73, -0.28], "O208": [-1.34, -1.36, 0.5], "O172": [0.84, -0.65, 1.69], "O204": [0.92, -1.62, -0.78], "O194": [0.32, -0.42, -2.98], "Si139": [0.54, -1.86, -2.33], "O164": [1.47, 2.8, 0.95], "Si143": [2.27, -0.74, 2.39], "Si147": [-2.62, -2.31, 0.57], "O210": [-0.86, -2.66, -2.46], "O212": [3.21, 0.48, 1.88], "O218": [-0.74, 2.85, 2.4], "O196": [-2.91, 1.49, 2.12], "O206": [-1.36, 3.27, -1.7], "Si132": [1.0, 0.81, -3.73], "O190": [2.33, 1.25, -2.94], "O199": [3.01, -2.12, 2.02], "O180": [-0.09, 1.99, -3.73]}, "PBEsol's initial-state changes of the near atoms' lines, with no hole, eV": {"Si126 2p": 0.64, "O208 1s": 0.13, "O172 1s": 0.16, "O204 1s": 0.17, "O194 1s": -0.03, "Si139 2p": 0.05, "O164 1s": -0.09, "Si143 2p": 0.07, "Si147 2p": 0.05, "O210 1s": 0.03, "O212 1s": 0.02, "O218 1s": -0.03, "O196 1s": -0.02, "O206 1s": -0.08, "Si132 2p": -0.03, "O190 1s": -0.03, "O199 1s": 0.05, "O180 1s": -0.04}}], "agreement_of_the_functionals_on_the_changes": {"margin": 0.1, "all methods": {"on_each_atom's_sign": {"agree": 2, "disagree": 0}, "on_each_pair's_order": {"agree": 1, "disagree": 0}}, "r²SCAN against HSE06": {"on_each_atom's_sign": {"agree": 2, "disagree": 0}, "on_each_pair's_order": {"agree": 1, "disagree": 0}, "mean_difference": -0.015, "mean_absolute_difference_as_percent_of_the_mean_size": 2.4, "mean_absolute_difference_in_changes_between_atoms_as_percent_of_their_mean_size": 1.6}, "PBEsol against HSE06": {"on_each_atom's_sign": {"agree": 2, "disagree": 0}, "on_each_pair's_order": {"agree": 1, "disagree": 0}, "mean_difference": -0.05, "mean_absolute_difference_as_percent_of_the_mean_size": 8.1, "mean_absolute_difference_in_changes_between_atoms_as_percent_of_their_mean_size": 9.8}}, "median minutes for one hole on 32 CPUs, with each functional starting from the last one's orbitals": {"PBEsol": 3.1, "r²SCAN": 4.0, "HSE06": 13.1}, "run_times": ["single points of the ground state in VASP, in PBEsol, then r²SCAN, then HSE06, 2 runs (231 atoms): 1,393 to 1,434 s each on 32 vCPUs (AMD EPYC, Intel Xeon).", "single points with a core hole in VASP, in PBEsol, then r²SCAN, then HSE06, 12 runs (231 atoms): 803 to 1,592 s each on 32 vCPUs (AMD EPYC, Intel Xeon)."]}